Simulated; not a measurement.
{"formula": "AsPO5", "space_group": "P2_12_12_1", "property": "refractive index and optical absorption", "method": {"name": "r²SCAN by independent particles, moved to HSE06's gap, without excitons, local fields, phonons or spin–orbit coupling", "program": "dft", "known_error": "In our tests on 54 crystals with direct gaps over 1.2 eV, it missed the refractive index measured below the gap by 3% on average, while Abbe numbers were about a quarter too high, and absorption near the edge was often only half the measured."}, "notes": ["The remaining notes are on the crystal's structure and ground state.", "The gap in r²SCAN is typically 20 to 30% too narrow, by our tests."], "structure": {"cell": {"a": 4.548, "b": 8.183, "c": 8.471}, "sites": [["As", "4a", 0.1231, 0.1499, 0.4019], ["P", "4a", 0.1123, 0.5343, 0.7826], ["O", "4a", 0.0433, 0.5038, 0.9594], ["O", "4a", 0.0885, 0.8199, 0.0396], ["O", "4a", 0.1566, 0.596, 0.2464], ["O", "4a", 0.1631, 0.0208, 0.8221], ["O", "4a", 0.2132, 0.7121, 0.7521]], "relaxed_in": "r²SCAN", "starting_structure": "a measured one from the Crystallography Open Database"}, "values": {"refractive_index_at_long_wavelengths": 1.73, "electronic_permittivity": 2.99, "refractive_index_at_589_nm": 1.75, "refractive_index_at_589_nm_by_polarisation": {"along a": 1.75, "along b": 1.75, "along c": 1.74}, "birefringence_at_long_wavelengths": 0.011, "birefringence_at_589_nm": 0.011, "abbe_number": 55, "onset_of_direct_absorption_at_1_per_μm_eV": 5.33, "onset_above_band_gap_eV": 0.79, "onset_of_direct_absorption_at_10_per_μm_eV": 6.18, "direct_absorption_at_589_nm_per_μm": 0, "efficiency_of_an_ideal_solar_cell_0.5_μm_thick_by_direct_absorption_percent": 0.0}, "ground_state": {"method": "r²SCAN", "program": "dft", "energy_above_hull_meV_per_atom": 0, "magnetic_order": "none"}, "notes_on_the_results": {"notes": ["Every transition is moved up by 1.27 eV, which makes the least direct gap 4.56 eV, as in HSE06. The band gap in HSE06 is 4.53 eV, and without phonons nothing is absorbed between the two.", "The transition across r²SCAN's least direct gap, at Γ, is weak: its Kane energy 2|p|²/m is 0.19 eV, as a mean over polarisations (0.57 along a, 0.00 along b and 0.00 along c). That is summed over the 2 transitions within about 0.03 eV of the lowest. The first transition at that point whose mean Kane energy is 1 eV or more lies 2.56 eV higher.", "Direct absorption that is under 1 per μm, but can still matter in a thick piece, begins at the least direct gap of 4.56 eV.", "Some polarisation reaches 1 per μm at 4.70 eV, and at 5.38 eV all of them do, a spread of 0.68 eV. By axis, it is first reached at 4.70 eV along a, 5.38 eV along b and 5.35 eV along c.", "Up to 12 eV, the mean ε₂, smoothed, has a peak of 1.7 at 6.6 eV.", "The onsets share the error of HSE06's gap. In our tests on crystals other than halides to which it gave 4 to 6 eV, HSE06 missed 14 measured band gaps by 0.4 eV on average, nearly always too narrow, and 28 edges of absorption by as much, either way.", "The remaining notes are on the crystal's structure and ground state.", "An estimate puts this formula's other structure higher. It rests on a stored DFT result in the DFT code's r²SCAN+rVV10, shifted by a fit to the scale of the DFT code's r²SCAN. Only the shift depends on a structure that a learned potential relaxed."]}, "run_times": {"this_property": ["HSE06 single point (28 atoms, 16 k-points): 81 s on 16 vCPUs (Intel Xeon).", "r²SCAN single point with independent-particle optics, 2 runs (28 atoms, 54 k-points): 66 s (1 k-point for the optics, 41 empty bands) and 19 min (74 empty bands) on 4 vCPUs (AMD EPYC).", "Together these used 1.7 vCPU-hours."]}}